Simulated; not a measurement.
{"formula": "NaTl2V3F12", "space_group": "R-3m", "property": "relaxed structure and formation energy", "method": {"name": "r²SCAN+U (U = 1 eV on V)", "program": "our DFT code", "known_error": "On oxides and halides with a U in our tests, it missed measured formation enthalpies by 0.03 eV per atom and volumes by 1% on average. Its competing phases and elements may have used any of our builds. Put on one zero, their energies agreed within 0.13 meV per atom in nine of ten, but about one magnetic run in fifty ended in another state."}, "notes": ["A learned potential took the relaxation's first steps, and DFT finished it. No distortion of lower symmetry was looked for, except any that an order of spins or orbitals brings, so the crystal may be unstable against one.", "The values with spin–orbit coupling rest on a further run, with no atom moved and the spins started along c. All the others leave it out. In our tests on six compounds, our DFT code and VASP differed by 0.01 eV per atom on average in the coupling's effect on the formation energy.", "The hull is built from a list of measured and predicted phases of these elements, in the same method. Most of those were relaxed by a learned potential and then loosely by DFT, which in a few left the potential's cell as it was.", "The energies of the metals with a U, and of O₂, F₂ and Cl₂, each have a shift that is fitted to measured formation enthalpies.", "In our tests on fluorides of Cr and Co, the method favoured the metal's higher valence by about 0.2 eV per metal atom, which bears on the energy above the hull.", "A label such as F1 counts that element's sites, in the structure's order.", "The formation energy is relative to bcc Na, hcp Tl, V's fitted energy and F₂'s fitted energy.", "Our list of phases has no other structure of this formula, so none was compared.", "In our tests on five chlorides and bromides, the gap in r²SCAN with a U was up to 1.5 eV too narrow. We have tested no fluoride, whose gap may be several eV too narrow.", "r²SCAN+U can choose the wrong magnetic order, or give one to a crystal that really has none."], "caution": "Some of these results are doubtful; see the notes after them.", "values": {"formation_energy_eV_per_atom": -2.929, "energy_above_hull_meV_per_atom": 15, "band_gap_eV": 1.21, "gap_is_direct": true, "least_direct_gap_eV": 1.21, "density_g_per_cm3": 4.82, "volume_Å3_per_atom": 15.57, "magnetic_order": "ferromagnetic", "kind_of_order_is_decided_in_this_method": false, "net_moment_μB_per_formula_unit": 6.0, "formation_energy_with_spin_orbit_eV_per_atom": -2.906, "band_gap_with_spin_orbit_eV": 1.22, "dimensions_of_bonding": 3, "is_polar": false, "nearest_neighbours_Å": {"V–F": 1.89, "Na–F": 2.4, "Tl–F": 2.68}, "neighbours": {"Na": "6 F at 2.40 Å", "Tl": "3 F at 2.68 Å [TlF₃ trigonal pyramid]", "V": "6 F (2 at 1.89 and 4 at 1.95 Å) [VF₆ octahedron, angles 86 to 94°]", "F1": "2 V at 1.95 Å (146° apart)", "F2": "1 V at 1.89 Å, 1 Na at 2.40 Å and 1 Tl at 2.68 Å"}, "shortest_distances_of_other_pairs_Å": {"Na–V": 3.61, "V–V": 3.74}, "lowest_mixture_of_other_formulas": [{"formula": "TlVF4", "space_group": "C2/c", "share_of_atoms": 0.667, "formation_energy_eV_per_atom": -2.828, "structure_is_by_analogy": true}, {"formula": "NaVF4", "space_group": "P2_1/c", "share_of_atoms": 0.333, "formation_energy_eV_per_atom": -3.175}], "energy_above_that_mixture_meV_per_atom": 15}, "structure": {"cell": {"a": 7.484, "c": 17.331}, "sites": [["Na", "3a", 0, 0, 0], ["Tl", "6c", 0, 0, 0.3694], ["V", "9d", 0.5, 0, 0.5], ["F", "18h", 0.1268, 0.8732, 0.1647], ["F", "18h", 0.1684, 0.8316, 0.9426]], "relaxed_in": "r²SCAN+U (U = 1 eV on V)", "before_relaxation": {"source": "a calculated one from the Alexandria database", "space_group": "R-3m", "cell": {"a": 7.63, "c": 17.874}, "sites": [["Na", "3a", 0, 0, 0], ["Tl", "6c", 0, 0, 0.3644], ["V", "9d", 0.5, 0, 0.5], ["F", "18h", 0.1269, 0.8731, 0.1661], ["F", "18h", 0.1664, 0.8336, 0.9413]]}}, "notes_on_the_results": {"notes": ["Through its 6 F, Na shares corners with 6 Tl and 6 V. Through its 3 F, Tl shares corners with 3 Na and 3 V. Through its 6 F, V shares corners with 2 Na, 2 Tl and 4 V (V–F–V 146°).", "The magnetic order is undecided, since the lowest states are too close to rank with confidence.", "Occupations of the d shells' natural orbitals, out of 1 for each spin, with U = 1 eV on V: V, majority 0.99 × 2, 0.22, 0.18, 0.13 and minority 0.19, 0.16, 0.10, 0.08, 0.06.", "The electrons with a U may settle in several states, and this is the lowest that a search found in this cell.", "The band gap is direct, at the zone-boundary point k = (0, 0, 1.5). Both edges of the gap belong to the majority spin. Here k is in the reciprocal axes of the conventional cell."]}, "run_times": {"relaxation_and_ground_state": ["The learned potential PET-OMat, first guess at the structure, which DFT may not use (18 atoms): 6 s on 4 vCPUs (Intel Xeon).", "Our DFT code, r²SCAN+U single point, 8 runs (18 atoms): from 7 s (50 k-points, light settings) to 28 s (50 k-points, spin-polarised, light settings) on 4 vCPUs, summing to 2.5 min.", "Our DFT code, r²SCAN+U single point, 6 runs (36 atoms, spin-polarised, light settings): from 9 s (25 k-points) to 29 s (32 k-points) on 16 vCPUs (Intel Xeon), summing to 2.3 min.", "Our DFT code, r²SCAN+U search for the lowest filling of the orbitals, 2 runs (18 atoms, 2×2×2 k-mesh, spin-polarised, light settings): 18 to 30 s each on 4 vCPUs (Intel Xeon).", "Our DFT code, r²SCAN+U relaxation, 4 runs (spin-polarised): from 8 s (18 atoms, 5×5×5 k-mesh, 2 steps) to 25 s (36 atoms, 98 k-points, 2 steps) on 16 vCPUs, summing to 61 s.", "Our DFT code, r²SCAN+U single point with band energies, 2 runs (18 atoms, 196 k-points, spin-polarised): 12 s (bands at 3 k-points) and 15 s (bands at 32 k-points) on 16 vCPUs (Intel Xeon).", "Our DFT code, r²SCAN+U single point with band energies (18 atoms, 3×3×3 k-mesh, bands at 9 k-points, spin-polarised): 25 s on 4 vCPUs (Intel Xeon).", "Our DFT code, r²SCAN+U+SOC single point with band energies (18 atoms, 3×3×3 k-mesh, bands at 9 k-points): 16 s on 16 vCPUs (Intel Xeon).", "Together these used 79 vCPU-minutes."]}}